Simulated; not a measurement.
{"formula": "Sr4Hf3SnO12", "space_group": "P-1", "property": "point defect", "of": {"defect": "Li on Sr's site", "site": ["Sr", "2i", 0.0061, 0.5249, 0.2511]}, "method": {"name": "HSE06 supercell at one k-point, with the atoms held where r²SCAN left them after a search in PBEsol, and corrected for its size", "program": "VASP 6.6.1, with our DFT code for the band gap and the permittivities, and pydefect 0.10.1 for the correction", "known_error": "Only two deep acceptors' levels were checked, which were 0.06 and 0.13 eV deeper than measured; it binds localised holes less deeply than our study in r²SCAN, by up to 2 eV in the widest gaps."}, "notes": ["VASP then ran HSE06 on three of the defect's structures and on the perfect cell, with the atoms held. Those are the states that were stable in r²SCAN or might become so, and the hybrid hasn't tested any other charge. The valence-band top is the perfect cell's highest level, moved by r²SCAN's step from its k-point to the true top, and the gap of 5.9 eV is HSE06's by our DFT code. These values leave out spin–orbit coupling, which hardly changes the ground state's gap.", "This Li has no valence electron left to give once the defect's charge is −1, so at +1 the further holes are on the host's atoms. Only the nearest neighbours are listed, so longer bonds may be left out.", "The remaining notes are on the crystal's structure and ground state.", "The gap in r²SCAN is typically 20 to 30% too narrow, by our tests."], "caution": "Some of these results are doubtful; see the notes after them.", "values": {"host_band_gap_eV": 5.93, "stable_charges": [1, -1], "transition_levels": [{"charges": "+1/-1", "above_valence_band_eV": 0.8, "below_conduction_band_eV": 5.13}]}, "structure": {"cell": {"a": 5.757, "b": 5.779, "c": 8.146, "alpha": 90.03, "beta": 90.02, "gamma": 90.03}, "sites": [["Sr", "2i", 0.0061, 0.5249, 0.2511], ["Sr", "2i", 0.4955, 0.0256, 0.2514], ["Hf", "1a", 0, 0, 0], ["Hf", "1b", 0, 0, 0.5], ["Hf", "1e", 0.5, 0.5, 0], ["Sn", "1h", 0.5, 0.5, 0.5], ["O", "2i", 0.0668, 0.0145, 0.7498], ["O", "2i", 0.215, 0.285, 0.035], ["O", "2i", 0.2227, 0.2787, 0.4638], ["O", "2i", 0.2792, 0.7775, 0.4647], ["O", "2i", 0.2851, 0.7848, 0.0346], ["O", "2i", 0.4323, 0.5134, 0.749]], "relaxed_in": "r²SCAN", "starting_structure": "a guess, made by putting other elements into another crystal's structure, and relaxing or resizing it with learned potentials"}, "ground_state": {"method": "r²SCAN", "program": "our DFT code", "energy_above_hull_meV_per_atom": 0, "magnetic_order": "none"}, "notes_on_the_results": {"notes": ["Charges from +3 to −1 were calculated, in a supercell of 80 atoms whose images lie 11.5 Å apart. There, at one mean-value k-point, away from Γ, VASP relaxed 16 defect structures with PBEsol, and then, with r²SCAN, the best at each charge that the defect held. A relaxation stops, often at its first step in the second functional, once it is predicted to gain under 4 meV more in the first or 8 meV in the second, and that gain is counted. One that runs out of steps may have up to 50 meV left. The size correction (after Kumagai and Oba) uses a static permittivity of 23 to 28 by axis. Of two sites it is on the one that is lowest at a charge of −1, by 0.00 eV in PBEsol. Its other charges were started only there, and on another site its levels may differ.", "As the Fermi level rises through the gap, the defect's charge goes from +1 to −1. (+1/−1) lies 0.80 eV above the valence-band top and 5.13 eV below the conduction-band bottom. It takes more than one electron at once (negative U), and there the charge 0 lies 0.15 eV higher.", "Counting from the valence-band top, the study from r²SCAN's energies, in the same gap, has (+1/0) unsettled at 0.41 eV; (0/−1) at 0.95 eV. That study's energy at a charge of 0 isn't plain r²SCAN's, whose self-interaction tends to spread a carrier. The trapped hole's energy is taken from its orbital, as calculated in the same structure without that carrier.", "At a charge of −1, it has 4 O at 2.15 to 2.41 Å, where Sr had 8 O at 2.53 to 2.90 Å (of which 5 O are now 3.41 to 3.79 Å away), and lies 0.9 Å off the site. At a charge of +1, it has 4 O at 2.03 to 3.04 Å, where Sr had 8 O at 2.53 to 2.90 Å (of which 4 O are now 3.17 to 3.63 Å away), and lies 0.7 Å off the site, and one O atom has moved 1.4 Å off its site, and two O have formed a bond of 1.52 Å.", "With self-interaction taken out, the study in r²SCAN traps a hole 0.95 eV from the valence-band top, at a charge of 0. Methods can differ by half an eV or more on such a carrier, even on one structure.", "HSE06 often makes so wide a gap too narrow, by a few tenths of an eV or, in the widest, by over 2 eV, so levels may lie further from one edge or both than is given, and one just inside the true gap may be missed."]}, "run_times": {"this_property": ["Our DFT code, r²SCAN single point (20 atoms, 36 k-points): 15 s on 4 vCPUs (Intel Xeon).", "Our DFT code, HSE06 single point with band energies (20 atoms, 24 k-points, bands at 2 k-points): 1.9 min on 16 vCPUs (AMD EPYC).", "Our DFT code, r²SCAN single point with band energies (20 atoms, 64 k-points, bands at 4 k-points): 11 s on 16 vCPUs (AMD EPYC).", "Our DFT code, r²SCAN DFPT Γ-point phonons, permittivity and Born charges with their ground state (20 atoms, 36 k-points, further k-points of its own for the field's response): 65 s on 16 vCPUs (AMD EPYC).", "pydefect, finite-size charge corrections, 29 runs: 2 to 4 s each on 4 vCPUs (AMD EPYC), summing to 72 s.", "Its runs, timed or not, include those on the perfect crystal, and the semilocal search for the defect's structures."]}}